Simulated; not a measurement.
{"formula": "N2S4O2", "space_group": "P-1", "property": "relaxed structure and formation energy", "method": {"name": "r²SCAN+rVV10", "program": "dft", "known_error": "On crystals of molecules or chains in our tests, it missed measured formation enthalpies by 0.07 eV per atom and volumes by 3% on average. Its competing phases and elements may have used any of our builds. Put on one zero, their energies agreed within 0.13 meV per atom in nine of ten, but about one magnetic run in fifty ended in another state."}, "notes": ["A learned potential took the relaxation's first steps, and DFT finished it. No distortion of lower symmetry was looked for, except any that an order of spins or orbitals brings, so the crystal may be unstable against one.", "The hull is built from a list of measured and predicted phases of these elements, in the same method. Most of those were relaxed by a learned potential and then loosely by DFT, which in a few left the potential's cell as it was.", "The cohesive energy is relative to free atoms, and not to free molecules.", "A label such as N1 counts that element's sites, in the structure's order.", "Our list of phases has no other structure of this formula, so none was compared.", "In a crystal of molecules, the gap in r²SCAN+rVV10 was typically 35 to 45% narrower than by G₀W₀ in our tests."], "structure": {"cell": {"a": 4.067, "b": 7.715, "c": 10.22, "alpha": 111.4, "beta": 92.95, "gamma": 101.88}, "sites": [["N", "2i", 0.1452, 0.1796, 0.221], ["N", "2i", 0.2207, 0.8501, 0.3714], ["S", "2i", -0.0065, 0.7925, 0.2144], ["S", "2i", 0.1185, 0.7515, 0.4749], ["S", "2i", 0.2711, 0.9783, 0.1396], ["S", "2i", 0.2596, 0.3605, 0.1887], ["O", "2i", 0.1952, 0.4018, 0.5716], ["O", "2i", 0.4854, 0.3512, 0.0801]], "relaxed_in": "r²SCAN+rVV10", "before_relaxation": {"source": "a calculated one from the Materials Project", "space_group": "P-1", "cell": {"a": 4.494, "b": 8.164, "c": 10.82, "alpha": 108.36, "beta": 92.63, "gamma": 103.49}, "sites": [["N", "2i", 0.1633, 0.1734, 0.215], ["N", "2i", 0.2053, 0.8497, 0.3677], ["S", "2i", 0.0013, 0.8102, 0.2236], ["S", "2i", 0.1079, 0.7464, 0.4637], ["S", "2i", 0.2699, 0.9847, 0.1485], ["S", "2i", 0.2797, 0.3455, 0.1807], ["O", "2i", 0.184, 0.3958, 0.575], ["O", "2i", 0.4955, 0.3433, 0.0818]]}}, "values": {"formation_energy_eV_per_atom": -0.113, "energy_above_hull_meV_per_atom": 298, "cohesive_energy_eV_per_atom": 3.56, "band_gap_eV": 2.1, "gap_is_direct": false, "least_direct_gap_eV": 2.48, "density_g_per_cm3": 2.16, "volume_Å3_per_atom": 18.08, "magnetic_order": "none", "dimensions_of_bonding": 0, "is_polar": false, "nearest_neighbours_Å": {"S–O": 1.47, "N–S": 1.54}, "neighbours": {"N1 and N2": "2 S at 1.54 to 1.67 Å (123° apart)", "S1 and S3": "1 N at 1.67 Å and 1 S at 2.03 Å (N–S–S 102°)", "S2 and S4": "1 O at 1.47 Å and 1 N at 1.54 Å (O–S–N 116 to 117°)", "O1 and O2": "1 S at 1.47 Å"}, "lowest_mixture_of_other_formulas": [{"formula": "SO2", "space_group": "Aea2", "share_of_atoms": 0.375, "formation_energy_eV_per_atom": -1.067, "structure_is_from": "the Materials Project"}, {"formula": "S", "share_of_atoms": 0.375}, {"formula": "N2", "space_group": "P4_2/mnm", "share_of_atoms": 0.25, "formation_energy_eV_per_atom": -0.047, "structure_is_from": "the Materials Project"}], "energy_above_that_mixture_meV_per_atom": 298}, "notes_on_the_results": {"notes": ["The strongest bonds, judged by their lengths, form separate N₂S₄O₂ groups, and the shortest contact between those is S–O at 2.96 Å.", "The formation energy is relative to N₂ molecules, orthorhombic S₈ and O₂ molecules.", "No moments survive from a start with parallel spins.", "The band gap is indirect, from the zone-boundary point k = (0.5, 0, 0) to the zone-boundary point k = (0, 0.5, −0.5). The least direct gap lies at a point near k = (0.09, −0.36, 0.41). Here k is in the reciprocal axes of the conventional cell."]}, "run_times": {"relaxation_and_ground_state": ["r²SCAN+rVV10 single point (16 atoms, 32 k-points, spin-polarised): 11 s on 4 vCPUs (Intel Xeon 6975P-C).", "r²SCAN+rVV10 relaxation, 2 runs (16 atoms): 3 s (160 k-points, 2 steps) and 6 s (32 k-points, 15 steps) on one H100 GPU.", "r²SCAN+rVV10 relaxation (16 atoms, 36 k-points, 2 steps): 5 s on 16 vCPUs (AMD EPYC).", "r²SCAN+rVV10 single point with band energies, 2 runs (16 atoms, 36 k-points): 9 s (bands at 36 k-points) and 20 s (bands at 127 k-points) on 4 vCPUs.", "Together these used 4.0 vCPU-minutes and 9 s of an H100."]}}